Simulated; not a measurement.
{"step": "SiHF* → SiF* + H*", "face": "NiSi₂(111)", "about": "Part of a network of reactions for the thermal atomic layer deposition of NiSi2 on itself. The slab was cut from the crystal at rev-vdW-DF2's lattice (a = 5.437 Å), and is 10.9 Å thick, with its lowest 50% of atoms held and Si outermost. In rev-vdW-DF2 it had the lowest surface energy of 18 endings of 9 low-index faces that aren't polar, each in its smallest cell, at chemical potentials midway between those of the film's equilibria with its two neighbouring solids. In rev-vdW-DF2's tests of this slab with Cl, CO and an adatom, a finer k-mesh than the energies' moved an energy of adsorption by up to 0.02 eV (2.5%), a wider cell (where the site was the same) by 0.009 eV (1.1%), and more held layers by 0.01 eV (1.2%), where the percentages are of those energies' mean size.", "method": "Plane-wave PAW DFT in our DFT code. rev-vdW-DF2 made the structures and vibrations, from starts that learned potentials proposed, and r²SCAN+rVV10, optB88-vdW and RPBE are single points on those structures. optB88-vdW is close kin to rev-vdW-DF2, so their agreement shows little, and RPBE has no dispersion, so it binds large fragments too weakly. A star marks what is adsorbed. Each fragment is alone in its cell on a clean face, where a film that grows is crowded and rough. Energies are electronic, with no zero-point energy unless they say so. The slab is Ni36Si72, with its lowest 54 atoms held, in a cell of 1.15 nm² by 27.5 Å, with a dipole correction. Its k-mesh is 2×2 shifted for structures and 3×3 shifted for energies, which are extrapolated from a Gaussian smearing of 0.2 eV. Each energy had a search for lower electronic states. rev-vdW-DF2's also tested for a magnet, and the other methods have spin only where it found one. Wavenumbers are with the slab held still, so by the reduced mass the stretch of a bond to one of its atoms is too low, by up to about half where that atom is much the lighter. Reactants and products are each at their lowest found, and apart, from runs that aren't among those timed here. Atoms count as bonded within 1.22 times the sum of their covalent radii plus 0.1 Å, and hollows of different stacking aren't told apart.", "search": "The learned potential PET-MAD began 18 scans and 40 guesses with the bonds half made, and refined the lowest, which it also tried at 24 other places. Another learned potential climbed from 32 copies of the lowest tops. DFT tried 2 of the lowest paths, and a lower one may exist. Moves between sites and conformers are taken to be faster than the step. One calculator jumped between all these structures, which is the likely cause of any warning on its trajectory's energy.", "known_errors": ["Against 15 barriers of small molecules on Ru, Rh, Ir and NiAl, derived from measurements (three are those of functionals that match molecular beams, one of them RPBE), the mean absolute error was 0.41 eV (46% of the mean size) in rev-vdW-DF2, 0.50 (55%) in r²SCAN+rVV10, 0.35 (39%) in optB88-vdW and 0.16 (18%) in RPBE. On average rev-vdW-DF2 put the 7 from the gas 0.56 eV (77%) too low, the 5 splittings on the surface 0.29 eV (31%) too low and the 3 recombinations 0.28 eV (22%) too high. In rev-vdW-DF2, 29 differences between them of over 0.2 eV (0.87 on average) were 58% off, and 86% had the right sign. So rev-vdW-DF2 missed our pass mark (0.2 eV and 25%, with differences under 50% off and 85% right in sign). RPBE met it. Trends between faces are barely tested. No measured case had a halogen, a precursor or a large ligand, or was on Mo or a silicide.", "A random 162 steps were searched again on PET-MAD alone, about three times as hard and from another seed. In rev-vdW-DF2 its top was over 0.1 eV lower (about 14% of a typical barrier) in 24, and that much higher in 11. Only 10 of the lower ones were converged saddles that lead to the products, and those were at most 0.5 eV lower.", "As a test of the program alone, VASP made r²SCAN+rVV10 single points on the same structures for 1099 steps of smaller fragments without spin. Its barriers differed from our DFT code's by a mean 0.004 eV (0.6% of their mean size), and by at most 0.03."], "outcome": "The top is a saddle that was converged on DFT's forces, with a negative curvature along its mode. DFT relaxations from its two sides gave the structures before and after it. Those could stop at 0.05 eV/Å, so either may be a shelf and no true minimum.", "top_above_the_reactants_eV": {"rev-vdW-DF2": 0.42, "r²SCAN+rVV10": 0.39, "optB88-vdW": 0.5, "RPBE": 0.44, "range": "0.11 eV, 25% of their mean size (0.11 eV without RPBE)"}, "reaction_energy_eV": {"rev-vdW-DF2": 0.08, "r²SCAN+rVV10": 0.02, "optB88-vdW": 0.1, "RPBE": 0.1, "range": "0.08 eV, of values near zero (0.08 eV without RPBE)", "signs": "too near zero to tell"}, "rates": {"about": "By transition-state theory, at kT/h over the highest in free energy of the top and the two sides, with no tunnelling, diffusion or count of equivalent paths. Where two fragments meet, a constant is per site, and is to be multiplied by both coverages. The adsorbate's atoms vibrate harmonically on a rigid slab, with imaginary modes and those under 50 cm⁻¹ raised to that, which understates the entropy of what is loosely bound.", "°C": [200, 300, 400], "forward": {"rev-vdW-DF2_zero_point_change_to_the_top_eV": -0.1, "rev-vdW-DF2_prefactor_over_the_top_at_300_°C_per_s": "6.2e+12", "log10_rate_constant_per_s": {"rev-vdW-DF2": [9.2, 9.9, 10.4], "r²SCAN+rVV10": [9.6, 10.2, 10.7], "optB88-vdW": [8.4, 9.2, 9.8], "RPBE": [9.0, 9.7, 10.2], "range": [1.2, 1.0, 0.9], "range_without_RPBE": [1.2, 1.0, 0.9]}}, "backward": {"rev-vdW-DF2_zero_point_change_to_the_top_eV": -0.07, "rev-vdW-DF2_prefactor_over_the_top_at_300_°C_per_s": "4.4e+12", "log10_rate_constant_per_s": {"rev-vdW-DF2": [9.7, 10.3, 10.7], "r²SCAN+rVV10": [9.4, 10.0, 10.4], "optB88-vdW": [9.1, 9.8, 10.2], "RPBE": [9.8, 10.3, 10.7], "range": [0.7, 0.5, 0.5], "range_without_RPBE": [0.6, 0.5, 0.5]}}}, "in_rev-vdW-DF2": {"apart": {"SiHF*": "Si to 1 Ni and 2 Si", "SiF*": "Si to 1 Ni and 2 Si", "H*": "H to 1 Si"}, "along_the_path": {"before": {"eV_against_the_top_on_the_structures_mesh": -0.4, "parting_Si2–H3_Å": 1.5, "bonded": "Si to 1 Ni and 2 Si"}, "top": {"eV_against_the_top_on_the_structures_mesh": 0.0, "parting_Si2–H3_Å": 1.94, "bonded": "Si to 1 Ni and 2 Si; H to 1 Si"}, "after": {"eV_against_the_top_on_the_structures_mesh": -0.43, "parting_Si2–H3_Å": 3.5, "bonded": "Si to 1 Ni and 2 Si; H to 1 Si"}}, "at_the_top": {"bonds_to_the_slab_Å": {"Si2–Si(s)": [2.38, 2.39], "Si2–Ni(s)": [2.55], "H3–Si(s)": [1.71]}, "own_bonds_Å": {"F1–Si2": 1.62}, "bader_charge_e": -0.22, "bader_charges_e": {"F1": -0.86, "Si2": 1.04, "H3": -0.41}, "work_function_eV": {"clean": 4.74, "with_it": 4.93}, "d_band_centre_of_the_bonded_atoms_when_clean_eV": -2.67, "largest_move_of_a_slab_atom_Å": 0.17, "wavenumbers_cm-1": "692i 84 119 191 218 293 686 818 1075", "structure_Å": "F1 0.00 0.00 2.86; Si2 0.69 0.40 1.45; H3 2.37 1.36 1.41; Ni(s) -0.42 -0.24 -0.75; Si(s) 1.56 -1.34 0.07; Si(s) -0.38 2.03 0.08; Si(s) 3.32 1.92 0.10"}}, "run_times": ["a search for a fragment's poses with the learned potential PET-MAD (111 atoms): 263 s on 16 vCPUs (Intel Xeon).", "a search for a step's saddles with the learned potential PET-MAD (111 atoms): 2,538 s on 16 vCPUs (AMD EPYC).", "rev-vdW-DF2 search for a saddle and its ends in our DFT code, with the learned potential PET-MAD choosing the steps (111 atoms): 807 s on 16 vCPUs (AMD EPYC).", "rev-vdW-DF2 relaxation of a slab in our DFT code (108 atoms): 33 s on 16 vCPUs (AMD EPYC).", "rev-vdW-DF2 single point on a slab in our DFT code, with a search for lower electronic states, 3 runs (108 to 111 atoms): 26 to 928 s each on 16 vCPUs (AMD EPYC, Intel Xeon).", "r²SCAN+rVV10 single point on a slab in our DFT code, with a search for lower electronic states, 2 runs (108 to 111 atoms): 128 to 345 s each on 16 vCPUs (AMD EPYC, Intel Xeon).", "optB88-vdW single point on a slab in our DFT code, with a search for lower electronic states, 2 runs (108 to 111 atoms): 47 to 188 s each on 16 vCPUs (AMD EPYC, Intel Xeon).", "RPBE single point on a slab in our DFT code, with a search for lower electronic states, 2 runs (108 to 111 atoms): 45 to 82 s each on 16 vCPUs (AMD EPYC, Intel Xeon).", "searches for saddles and their ends with a learned potential, and not DFT (111 atoms): 20 s on one shared H100.", "rev-vdW-DF2 force constants of an adsorbate by finite differences in our DFT code (111 atoms): 246 s on 16 vCPUs (AMD EPYC)."]}